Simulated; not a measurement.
{"series": "HfBr2* + H* → HfBr* + HBr*, on the clean faces of conductors", "what_changes": "the face", "about": "These values are gathered from the members' own records, and the series may have further members that aren't given here. A pair of members is compared in the methods that have both. The methods disagree on it if two put it in opposite orders, each by more than any stated margin, and it's otherwise too close to tell if one is within that margin. Signs are counted likewise. A percentage is null where the mean size is within the margin. Agreement between methods doesn't show that they're right.", "quantities": [{"quantity": "the barrier, as the rise from the reactants to the highest of them, the top and the products, in eV", "methods_and_checks": ["Plane-wave PAW DFT. rev-vdW-DF2 made the structures and vibrations, from starts that learned potentials proposed, and r²SCAN+rVV10, optB88-vdW and RPBE are single points on those structures. optB88-vdW is close kin to rev-vdW-DF2, so their agreement shows little, and RPBE has no dispersion, so it binds large fragments too weakly. A star marks what is adsorbed. Each fragment is alone in its cell on a clean face, where a film that grows is crowded and rough. Energies are electronic, with no zero-point energy unless they say so. Against 15 barriers of small molecules on Ru, Rh, Ir and NiAl, derived from measurements (three are those of functionals that match molecular beams, one of them RPBE), the mean absolute error was 0.41 eV (46% of the mean size) in rev-vdW-DF2, 0.50 (55%) in r²SCAN+rVV10, 0.35 (39%) in optB88-vdW and 0.16 (18%) in RPBE. On average rev-vdW-DF2 put the 7 from the gas 0.56 eV (77%) too low, the 5 splittings on the surface 0.29 eV (31%) too low and the 3 recombinations 0.28 eV (22%) too high. In rev-vdW-DF2, 29 differences between them of over 0.2 eV (0.87 on average) were 58% off, and 86% had the right sign. So rev-vdW-DF2 missed our pass mark (0.2 eV and 25%, with differences under 50% off and 85% right in sign). RPBE met it. Trends between faces are barely tested. No measured case had a halogen, a precursor or a large ligand, or was on Mo or a silicide. In all 26 whole reactions that were checked against tabulated enthalpies (of metal halides, carbonyls and RuO₄), all four methods put the way from the gaseous precursor to the film too far uphill, by a mean 1.6 to 1.9 eV a molecule (47% to 57% of the mean size). Their spread doesn't show this error, and how it's shared among the steps is unknown."], "members": [{"member": "HfN(100)", "note": "No minimum was found for HBr on this face, so the barrier leaves out the products. With HBr as a gas they lie 3.82 eV above the reactants in rev-vdW-DF2, and 0.41 eV above this top, so freeing it takes at least that much more.", "rev-vdW-DF2": 3.41, "r²SCAN+rVV10": 3.77, "optB88-vdW": 3.51, "RPBE": 3.32}, {"member": "HfSi(210)", "note": "The saddle's mode hardly changes the reacting Hf–Br or Br–H distance, so it's mainly another motion, such as a turn, a slide or an approach to the slab.", "rev-vdW-DF2": 2.71, "r²SCAN+rVV10": 2.92, "optB88-vdW": 2.72, "RPBE": 2.42}], "agreement": {"margin": 0.05, "all methods but RPBE": {"on_each_member's_sign": {"agree": 2, "disagree": 0}, "on_each_pair's_order": {"agree": 1, "disagree": 0}}, "all methods": {"on_each_member's_sign": {"agree": 2, "disagree": 0}, "on_each_pair's_order": {"agree": 1, "disagree": 0}}, "r²SCAN+rVV10 against rev-vdW-DF2": {"on_each_member's_sign": {"agree": 2, "disagree": 0}, "on_each_pair's_order": {"agree": 1, "disagree": 0}, "mean_difference": 0.285, "mean_absolute_difference_as_percent_of_the_mean_size": 9.3, "mean_absolute_difference_in_changes_between_members_as_percent_of_their_mean_size": 21.4}, "optB88-vdW against rev-vdW-DF2": {"on_each_member's_sign": {"agree": 2, "disagree": 0}, "on_each_pair's_order": {"agree": 1, "disagree": 0}, "mean_difference": 0.055, "mean_absolute_difference_as_percent_of_the_mean_size": 1.8, "mean_absolute_difference_in_changes_between_members_as_percent_of_their_mean_size": 12.9}, "RPBE against rev-vdW-DF2": {"on_each_member's_sign": {"agree": 2, "disagree": 0}, "on_each_pair's_order": {"agree": 1, "disagree": 0}, "mean_difference": -0.19, "mean_absolute_difference_as_percent_of_the_mean_size": 6.2, "mean_absolute_difference_in_changes_between_members_as_percent_of_their_mean_size": 28.6}}}]}